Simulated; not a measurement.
{"formula": "Ca7In3O2", "space_group": "Cmmm", "property": "electric field gradients and quadrupole couplings", "method": {"name": "r²SCAN", "program": "dft", "known_error": "In our tests on 74 crystals, none a known magnet or with a U, 83 quadrupole couplings lay typically 10% from the measured ones, but small ones can be far off, and in four salts with nearly degenerate d orbitals Fe's Mössbauer splittings were mostly 1.6 to 3 times too large."}, "notes": ["The gradients are for atoms at rest. Vzz is the tensor's principal value of largest size. A coupling is the size of eQVzz/h, for the isotope's tabulated quadrupole moment Q (Stone, IAEA, INDC(NDS)-0833, 2021). A site's number counts its element's sites in the structure's order.", "Spin–orbit coupling is left out, which can move the gradients at and beside In. In our tests it moved some heavy elements' by next to nothing, and Bi's in Bi₂Se₃ by over half.", "The gradients are those of the magnetic state, whose order, uneven filling of the orbitals or slight distortion can give a site a gradient or an asymmetry that the structure's symmetry forbids. Where it makes a site's atoms differ, the largest is given. An NQR line leaves out the hyperfine field of that order, which would split it."], "caution": "Some of these results are doubtful; see the notes after them.", "values": {"sites": {"Ca1": {"Vzz_1e21_V_per_m2": -1.97, "asymmetry": 0.3, "isotope": "43Ca", "quadrupole_coupling_size_MHz": 1.94, "highest_NQR_line_MHz": 0.413}, "Ca2": {"Vzz_1e21_V_per_m2": -1.88, "asymmetry": 0.4, "isotope": "43Ca", "quadrupole_coupling_size_MHz": 1.85, "highest_NQR_line_MHz": 0.39}, "Ca3": {"Vzz_1e21_V_per_m2": -3.34, "asymmetry": 0.08, "isotope": "43Ca", "quadrupole_coupling_size_MHz": 3.29, "highest_NQR_line_MHz": 0.705}, "Ca4": {"Vzz_1e21_V_per_m2": -2.43, "asymmetry": 0.24, "isotope": "43Ca", "quadrupole_coupling_size_MHz": 2.4, "highest_NQR_line_MHz": 0.512}, "In1": {"Vzz_1e21_V_per_m2": 6.36, "asymmetry": 0.06, "Vzz_axis": "along a", "isotope": "115In", "quadrupole_coupling_size_MHz": 119, "highest_NQR_line_MHz": 19.8}, "In2": {"Vzz_1e21_V_per_m2": -11.4, "asymmetry": 0.15, "Vzz_axis": "along c", "isotope": "115In", "quadrupole_coupling_size_MHz": 213, "highest_NQR_line_MHz": 35.4}, "O": {"Vzz_1e21_V_per_m2": 1.01, "asymmetry": 0.11, "isotope": "17O", "quadrupole_coupling_size_MHz": 0.624, "highest_NQR_line_MHz": 0.187}}}, "structure": {"cell": {"a": 4.791, "b": 23.877, "c": 4.947}, "sites": [["Ca", "2a", 0, 0, 0], ["Ca", "4i", 0, 0.2003, 0], ["Ca", "4i", 0, 0.4001, 0], ["Ca", "4j", 0, 0.1004, 0.5], ["In", "2c", 0.5, 0, 0.5], ["In", "4j", 0, 0.2931, 0.5], ["O", "4i", 0, 0.1027, 0]], "relaxed_in": "r²SCAN", "starting_structure": "a guess, made by putting other elements into another crystal's structure, and relaxing or resizing it with learned potentials"}, "ground_state": {"method": "r²SCAN", "program": "dft", "energy_above_hull_meV_per_atom": 0, "magnetic_order": "ferromagnetic", "kind_of_order_is_decided_in_this_method": false}, "notes_on_the_results": {"notes": ["At In2, a coarser mesh of k-points changes the gradient by 6%.", "By Löwdin's projections, In1's p orbital along the axis of Vzz holds 0.93 electrons, and the two across it 1.04 each on average; In2's p orbital along the axis of Vzz holds 1.06 electrons, and the two across it 0.80 each on average. These counts move charge from anions to cations, so they compare only between sites with like neighbours, and to about 0.03 electron. In our tests such counts followed large changes of a gradient, but not always those of about 10%.", "At Ca1, Ca2, Ca3, Ca4 and O, a coarser mesh of k-points may change the gradient by up to a quarter, or by 0.04 × 10²¹ V/m² where it is small.", "The remaining notes are on the crystal's structure and ground state.", "DFT often gives a metal weak moments that the real one lacks, so this one's may not be real."]}, "run_times": {"this_property": ["r²SCAN single point with electric field gradients, 2 runs (12 atoms, spin-polarised): 22 s (384 k-points) and 69 s (640 k-points) on 16 vCPUs (AMD EPYC).", "r²SCAN single point (12 atoms, 384 k-points, spin-polarised): 41 s on 16 vCPUs (AMD EPYC).", "Together these used 35 vCPU-minutes."]}}